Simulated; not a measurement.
{"formula": "ZnCrO(PO4)", "space_group": "C2/c", "property": "refractive index and optical absorption", "method": {"name": "r²SCAN+U by independent particles, moved to HSE06's gap, without excitons, local fields, phonons or spin–orbit coupling", "program": "dft", "known_error": "We have no test on magnets, and in our tests on 54 other crystals with direct gaps over 1.2 eV, it missed the refractive index measured below the gap by 3% on average."}, "notes": ["In a magnet one shift for all transitions is crude, and those within an ion's own shell, which colour many such crystals, are missing.", "The onsets share the error of HSE06's gap. In our tests on 44 magnetic insulators of 3d metals, HSE06 missed the measured gap, mostly an edge of absorption, by 0.7 eV on average, and was usually too wide.", "The remaining notes are on the crystal's structure and ground state.", "In our tests on oxides, the gap in r²SCAN with a U missed measured ones by 0.5 eV on average, and was about as often too wide as too narrow.", "r²SCAN+U can choose the wrong magnetic order, or give one to a crystal that really has none."], "values": {"refractive_index_at_long_wavelengths": 1.81, "electronic_permittivity": 3.28, "refractive_index_at_589_nm": 1.84, "refractive_index_at_589_nm_by_polarisation": {"perpendicular to the bc plane": 1.76, "along b": 1.85, "along c": 1.9}, "birefringence_at_long_wavelengths": 0.124, "birefringence_at_589_nm": 0.134, "abbe_number": 44, "onset_of_direct_absorption_at_1_per_μm_eV": 4.48, "onset_above_band_gap_eV": 0.25, "onset_of_direct_absorption_at_10_per_μm_eV": 5.83, "direct_absorption_at_589_nm_per_μm": 0, "efficiency_of_an_ideal_solar_cell_0.5_μm_thick_by_direct_absorption_percent": 0.0}, "structure": {"cell": {"a": 7.211, "b": 7.954, "c": 7.12, "beta": 118.22}, "sites": [["Zn", "4e", 0, 0.3135, 0.25], ["Cr", "4a", 0, 0, 0], ["P", "4e", 0, 0.6479, 0.25], ["O", "4e", 0, 0.0842, 0.25], ["O", "8f", 0.0272, 0.2445, 0.5864], ["O", "8f", 0.1836, 0.4806, 0.8592]], "relaxed_in": "r²SCAN+U (U = 1 eV on Cr)", "starting_structure": "a calculated one from the Materials Project"}, "ground_state": {"method": "r²SCAN+U", "program": "dft", "energy_above_hull_meV_per_atom": 54, "magnetic_order": "antiferromagnetic"}, "notes_on_the_results": {"notes": ["Every transition is moved up by 1.61 eV, which makes the least direct gap 4.31 eV, as in HSE06. The band gap in HSE06 is 4.24 eV, and without phonons nothing is absorbed between the two.", "The transition across r²SCAN+U's least direct gap is weak: its Kane energy 2|p|²/m is 0.02 eV, as a mean over polarisations. That is summed over the 2 transitions within about 0.03 eV of the lowest. The first transition at that point whose mean Kane energy is 1 eV or more lies 2.41 eV higher.", "Some polarisation reaches 1 per μm at 4.37 eV, and at 4.61 eV all of them do, a spread of 0.24 eV. The first polarisation lies nearly perpendicular to the bc plane and the last at 30° from c, 55° apart. In between, the strongest absorption falls back to 1.6 per μm, at 4.60 eV.", "Up to 11 eV, the mean ε₂, smoothed by 0.1 eV, has peaks of 1.7 at 6.0 eV, 3.0 at 7.4 eV and 3.0 at 7.8 eV.", "The remaining notes are on the crystal's structure and ground state.", "The crystal's relaxation began in space group Cc with 16 atoms in the primitive cell, and ended within 0.03 Å of the higher symmetry of space group C2/c."]}, "run_times": {"this_property": ["HSE06 single point with band energies (32 atoms, 3×3×3 k-mesh, bands at 9 k-points, spin-polarised): 95 s on 16 vCPUs (AMD EPYC).", "r²SCAN+U single point with independent-particle optics (32 atoms, 120 k-points, 60-point k-mesh for the optics, 226 bands, k·p interpolation between the k-points, spin-polarised): 1.9 min on 16 vCPUs (AMD EPYC).", "r²SCAN+U single point with independent-particle optics (32 atoms, 120 k-points, 1 k-point for the optics, 67 empty bands, spin-polarised): 75 s on 16 vCPUs (AMD EPYC).", "Together these used 76 vCPU-minutes."]}}